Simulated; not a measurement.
{"formula": "Li2FePuO6", "space_group": "R3", "property": "magnetic ground state among collinear orders", "method": {"name": "r²SCAN+U (U = 2.5 eV on Fe and 1 eV on Pu)", "program": "dft", "known_error": "On oxides and halides with a U in our tests, it told rightly whether a magnet has a net moment or is an antiferromagnet in 158 of 184, missed measured ordered moments by 0.3 μB on average, and gave an order to 10 of 11 that really have none."}, "notes": ["The moments are spins alone, and a site's is that within a sphere whose radius is about 0.4 of its atom's shortest bond.", "A label such as O2 counts that element's sites, in the structure's order.", "The values with spin–orbit coupling rest on a further run, with no atom moved and the spins started along c. All the others leave it out. A small change in an actinide's spin doesn't show that the coupling matters little.", "The moments on plutonium are the spins alone, without the orbital moment, which opposes the spin and is usually as large or larger. The real moments on plutonium, and their order, may be quite different, or they may vanish.", "In our tests on oxides, the gap in r²SCAN with a U missed measured ones by 0.5 eV on average, and was about as often too wide as too narrow."], "caution": "Some of these results are doubtful; see the notes after them.", "structure": {"cell": {"a": 5.17, "c": 13.836}, "sites": [["Li", "3a", 0, 0, 0], ["Li", "3a", 0, 0, 0.4911], ["Fe", "3a", 0, 0, 0.21], ["Pu", "3a", 0, 0, 0.7072], ["O", "9b", 0.0408, 0.343, 0.2858], ["O", "9b", 0.0443, 0.6987, 0.7855]], "relaxed_in": "r²SCAN+U (U = 2.5 eV on Fe and 1 eV on Pu)", "starting_structure": "a calculated one from the Alexandria database"}, "values": {"magnetic_order": "ferromagnetic", "kind_of_order_is_decided_in_this_method": true, "net_moment_μB_per_formula_unit": 6.0, "magnetisation_T": 0.66, "site_moments_μB": {"Fe": 3.91, "Pu": 1.57, "O2": -0.03}, "with_spin_orbit": {"sizes_of_spin_moments_μB": {"Fe": 3.91, "Pu": 1.43}, "net_spin_moment_μB_per_formula_unit": 5.94}, "without_it_on_the_same_k_points": {"sizes_of_spin_moments_μB": {"Fe": 3.91, "Pu": 1.57}, "net_spin_moment_μB_per_formula_unit": 6.0}, "list_of_orders": [{"order": "parallel spins", "energy_meV_per_magnetic_atom": 0}, {"order": "spins opposed in 1/6 of the Fe–Pu pairs at 3.75 Å and 1/6 at 3.80 Å", "energy_meV_per_magnetic_atom": 21}, {"order": "spins opposed in 1/3 of the Fe–Pu pairs at 3.75 Å and 1/3 at 3.80 Å", "energy_meV_per_magnetic_atom": 35}, {"order": "spins opposed in none of the Fe–Pu pairs at 3.75 Å and all at 3.80 Å", "energy_meV_per_magnetic_atom": 65}]}, "ground_state": {"method": "r²SCAN+U", "program": "dft", "energy_above_hull_meV_per_atom": 79}, "notes_on_the_results": {"notes": ["By their coarse meshes of k-points, the list's energies can be several meV off.", "The pairs that O bridges at over 140° are Fe–O–Pu at 3.80 Å (141°).", "This is the lowest state found from ten collinear starts. The list's distances and energies, per Fe or Pu atom, are from rougher runs with fewer k-points, on the structure relaxed from parallel spins. With the two compared states relaxed and with the full k-points, the best other state of short period (spins opposed in 1/3 of the pairs at 3.75 Å and 1/3 at 3.80 Å) lies 33 meV per Fe or Pu atom higher. An order that turns over less often, as with two layers up and two down, or unevenly, as with one spin in four, lies closer to parallel spins, at +20 meV per Fe or Pu atom with the full k-points, but isn't counted as the best other state. The list leaves out further states, from +66 up.", "The electrons with a U may settle in several states, and this is the lowest that a search found in this cell."]}}